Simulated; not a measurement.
{"formula": "Cs3Mn4P12O36", "space_group": "Cm", "property": "electric field gradients and quadrupole couplings", "method": {"name": "r²SCAN+U (U = 1.7 eV on Mn)", "program": "dft", "known_error": "In our tests on 74 crystals, none a known magnet or with a U, 83 quadrupole couplings lay typically 10% from the measured ones, but small ones can be far off, and in four salts with nearly degenerate d orbitals Fe's Mössbauer splittings were mostly 1.6 to 3 times too large."}, "notes": ["The gradients are for atoms at rest. Vzz is the tensor's principal value of largest size. A coupling is the size of eQVzz/h, for the isotope's tabulated quadrupole moment Q (Stone, IAEA, INDC(NDS)-0833, 2021). A site's number counts its element's sites in the structure's order.", "The gradients are those of the magnetic state, whose order, uneven filling of the orbitals or slight distortion can give a site a gradient or an asymmetry that the structure's symmetry forbids. Where it makes a site's atoms differ, the largest is given. An NQR line leaves out the hyperfine field of that order, which would split it.", "The remaining notes are on the crystal's structure and ground state.", "In our tests on oxides of divalent Mn or Ni, the gap in r²SCAN with a U was mostly too narrow, by up to 1.8 eV.", "r²SCAN+U can choose the wrong magnetic order, or give one to a crystal that really has none.", "With a U, an order of the d orbitals can distort a crystal far more than it really does."], "caution": "Some of these results are doubtful; see the notes after them.", "values": {"sites": {"Cs1": {"Vzz_1e21_V_per_m2": 10.2, "asymmetry": 0.68, "isotope": "133Cs", "quadrupole_coupling_size_MHz": 0.849, "highest_NQR_line_MHz": 0.173}, "Cs2": {"Vzz_1e21_V_per_m2": 3.72, "asymmetry": 0.77, "isotope": "133Cs", "quadrupole_coupling_size_MHz": 0.309, "highest_NQR_line_MHz": 0.062}, "Mn1": {"Vzz_1e21_V_per_m2": 9.12, "asymmetry": 0.0, "Vzz_axis": "towards a neighbouring O", "isotope": "55Mn", "quadrupole_coupling_size_MHz": 72.8, "highest_NQR_line_MHz": 21.8}, "Mn2": {"Vzz_1e21_V_per_m2": 2.39, "asymmetry": 0.16, "Vzz_axis": "towards a neighbouring O", "isotope": "55Mn", "quadrupole_coupling_size_MHz": 19.1, "highest_NQR_line_MHz": 5.69}, "Mn3": {"Vzz_1e21_V_per_m2": -0.66, "asymmetry": 0.85, "Vzz_axis": "along a", "isotope": "55Mn", "quadrupole_coupling_size_MHz": 5.26, "highest_NQR_line_MHz": 1.42}, "Mn4": {"Vzz_1e21_V_per_m2": 1.34, "asymmetry": 0.4, "Vzz_axis": "at 74° to its shortest bond (to O)", "isotope": "55Mn", "quadrupole_coupling_size_MHz": 10.7, "highest_NQR_line_MHz": 3.11}, "P1": {"Vzz_1e21_V_per_m2": -5.2, "asymmetry": 0.57}, "P2": {"Vzz_1e21_V_per_m2": -6.6, "asymmetry": 0.45}, "P3": {"Vzz_1e21_V_per_m2": -8.26, "asymmetry": 0.51}, "P4": {"Vzz_1e21_V_per_m2": -7.15, "asymmetry": 0.57}, "P5": {"Vzz_1e21_V_per_m2": -7.37, "asymmetry": 0.58}, "P6": {"Vzz_1e21_V_per_m2": -7.68, "asymmetry": 0.43}, "P7": {"Vzz_1e21_V_per_m2": -8.18, "asymmetry": 0.41}, "P8": {"Vzz_1e21_V_per_m2": -7.91, "asymmetry": 0.63}, "O1": {"Vzz_1e21_V_per_m2": 7.75, "asymmetry": 0.43, "isotope": "17O", "quadrupole_coupling_size_MHz": 4.8, "highest_NQR_line_MHz": 1.39}, "O2": {"Vzz_1e21_V_per_m2": 10.4, "asymmetry": 0.41, "isotope": "17O", "quadrupole_coupling_size_MHz": 6.41, "highest_NQR_line_MHz": 1.86}, "O3": {"Vzz_1e21_V_per_m2": 9.88, "asymmetry": 0.6, "isotope": "17O", "quadrupole_coupling_size_MHz": 6.11, "highest_NQR_line_MHz": 1.73}, "O4": {"Vzz_1e21_V_per_m2": 9.01, "asymmetry": 0.13, "isotope": "17O", "quadrupole_coupling_size_MHz": 5.57, "highest_NQR_line_MHz": 1.67}, "O5": {"Vzz_1e21_V_per_m2": 8.48, "asymmetry": 0.11, "isotope": "17O", "quadrupole_coupling_size_MHz": 5.25, "highest_NQR_line_MHz": 1.57}, "O6": {"Vzz_1e21_V_per_m2": 7.84, "asymmetry": 0.29, "isotope": "17O", "quadrupole_coupling_size_MHz": 4.86, "highest_NQR_line_MHz": 1.43}, "O7": {"Vzz_1e21_V_per_m2": 7.42, "asymmetry": 0.29, "isotope": "17O", "quadrupole_coupling_size_MHz": 4.59, "highest_NQR_line_MHz": 1.36}, "O8": {"Vzz_1e21_V_per_m2": 8.23, "asymmetry": 0.16, "isotope": "17O", "quadrupole_coupling_size_MHz": 5.1, "highest_NQR_line_MHz": 1.52}, "O9": {"Vzz_1e21_V_per_m2": 13.2, "asymmetry": 0.45, "isotope": "17O", "quadrupole_coupling_size_MHz": 8.14, "highest_NQR_line_MHz": 2.35}, "O10": {"Vzz_1e21_V_per_m2": 9.17, "asymmetry": 0.2, "isotope": "17O", "quadrupole_coupling_size_MHz": 5.68, "highest_NQR_line_MHz": 1.69}, "O11": {"Vzz_1e21_V_per_m2": 13.5, "asymmetry": 0.35, "isotope": "17O", "quadrupole_coupling_size_MHz": 8.33, "highest_NQR_line_MHz": 2.44}, "O12": {"Vzz_1e21_V_per_m2": 8.78, "asymmetry": 0.19, "isotope": "17O", "quadrupole_coupling_size_MHz": 5.44, "highest_NQR_line_MHz": 1.62}, "O13": {"Vzz_1e21_V_per_m2": 8.41, "asymmetry": 0.34, "isotope": "17O", "quadrupole_coupling_size_MHz": 5.2, "highest_NQR_line_MHz": 1.53}, "O14": {"Vzz_1e21_V_per_m2": 8.39, "asymmetry": 0.2, "isotope": "17O", "quadrupole_coupling_size_MHz": 5.2, "highest_NQR_line_MHz": 1.55}, "O15": {"Vzz_1e21_V_per_m2": 13.5, "asymmetry": 0.31, "isotope": "17O", "quadrupole_coupling_size_MHz": 8.33, "highest_NQR_line_MHz": 2.45}, "O16": {"Vzz_1e21_V_per_m2": 13.4, "asymmetry": 0.32, "isotope": "17O", "quadrupole_coupling_size_MHz": 8.29, "highest_NQR_line_MHz": 2.44}, "O17": {"Vzz_1e21_V_per_m2": 9.45, "asymmetry": 0.27, "isotope": "17O", "quadrupole_coupling_size_MHz": 5.85, "highest_NQR_line_MHz": 1.73}, "O18": {"Vzz_1e21_V_per_m2": 8.72, "asymmetry": 0.33, "isotope": "17O", "quadrupole_coupling_size_MHz": 5.4, "highest_NQR_line_MHz": 1.59}, "O19": {"Vzz_1e21_V_per_m2": 8.63, "asymmetry": 0.14, "isotope": "17O", "quadrupole_coupling_size_MHz": 5.34, "highest_NQR_line_MHz": 1.6}, "O20": {"Vzz_1e21_V_per_m2": 13.2, "asymmetry": 0.4, "isotope": "17O", "quadrupole_coupling_size_MHz": 8.19, "highest_NQR_line_MHz": 2.39}, "O21": {"Vzz_1e21_V_per_m2": 8.39, "asymmetry": 0.12, "isotope": "17O", "quadrupole_coupling_size_MHz": 5.19, "highest_NQR_line_MHz": 1.55}, "O22": {"Vzz_1e21_V_per_m2": 13.4, "asymmetry": 0.43, "isotope": "17O", "quadrupole_coupling_size_MHz": 8.31, "highest_NQR_line_MHz": 2.41}}}, "structure": {"cell": {"a": 16.317, "b": 10.042, "c": 12.505, "beta": 127.51}, "sites": [["Cs", "2a", 0, 0, 0], ["Cs", "4b", 0.004, 0.2151, 0.4985], ["Mn", "2a", 0.212, 0, 0.9118], ["Mn", "2a", 0.2487, 0, 0.4261], ["Mn", "2a", 0.7496, 0, 0.5739], ["Mn", "2a", 0.7986, 0, 0.0918], ["P", "2a", 0.245, 0, 0.6843], ["P", "2a", 0.3335, 0, 0.2203], ["P", "2a", 0.668, 0, 0.7673], ["P", "2a", 0.7715, 0, 0.3344], ["P", "4b", 0.1036, 0.2923, 0.8709], ["P", "4b", 0.13, 0.2937, 0.3002], ["P", "4b", 0.3769, 0.2098, 0.7021], ["P", "4b", 0.4064, 0.2019, 0.1261], ["O", "2a", 0.1784, 0, 0.5343], ["O", "2a", 0.1841, 0, 0.7394], ["O", "2a", 0.2313, 0, 0.0794], ["O", "2a", 0.3303, 0, 0.3358], ["O", "2a", 0.6521, 0, 0.6369], ["O", "2a", 0.7732, 0, 0.8977], ["O", "2a", 0.8288, 0, 0.483], ["O", "2a", 0.8362, 0, 0.2872], ["O", "4b", 0.0167, 0.3417, 0.1698], ["O", "4b", 0.1019, 0.1476, 0.8398], ["O", "4b", 0.103, 0.3745, 0.7596], ["O", "4b", 0.1437, 0.1496, 0.2873], ["O", "4b", 0.1473, 0.3442, 0.4246], ["O", "4b", 0.1825, 0.3443, 0.008], ["O", "4b", 0.1964, 0.3746, 0.2668], ["O", "4b", 0.318, 0.1252, 0.7465], ["O", "4b", 0.3265, 0.1442, 0.9903], ["O", "4b", 0.3544, 0.1543, 0.5761], ["O", "4b", 0.3583, 0.3521, 0.7125], ["O", "4b", 0.4, 0.1247, 0.2353], ["O", "4b", 0.41, 0.3461, 0.1535], ["O", "4b", 0.4926, 0.1712, 0.8299]], "relaxed_in": "r²SCAN+U (U = 1.7 eV on Mn)", "starting_structure": "a measured one from the Crystallography Open Database"}, "ground_state": {"method": "r²SCAN+U", "program": "dft", "energy_above_hull_meV_per_atom": 0, "magnetic_order": "ferrimagnetic", "kind_of_order_is_decided_in_this_method": false}, "notes_on_the_results": {"notes": ["By Löwdin's projections, Mn1's d orbitals hold 4.91 electrons, and dxy + dx²−y² − (dxz + dyz)/2 − dz² is +0.49, with z along the axis of Vzz; Mn2's d orbitals hold 5.16 electrons, and dxy + dx²−y² − (dxz + dyz)/2 − dz² is +0.03, with z along the axis of Vzz; Mn4's d orbitals hold 5.19 electrons, and dxy + dx²−y² − (dxz + dyz)/2 − dz² is +0.01, with z along the axis of Vzz. These counts move charge from anions to cations, so they compare only between sites with like neighbours, and to about 0.03 electron. A positive imbalance makes Vzz more positive, but uneven p orbitals, which aren't counted, often outweigh it.", "Where the asymmetry is near 1, Vzz's sign and axis say little.", "The remaining notes are on the crystal's structure and ground state.", "The crystal's relaxation began in space group C2/m with 55 atoms in the primitive cell, and didn't keep that symmetry.", "The magnetic order is undecided, since the runs disagree on how the lowest states rank.", "Against the structure on which the magnetic orders were first compared, the lowest one's relaxation shifts atoms by up to 0.18 Å.", "The electrons with a U may settle in several states, and this is the lowest that a search found in this cell."]}, "run_times": {"this_property": ["r²SCAN+U single point with electric field gradients (55 atoms, 48 k-points, spin-polarised): 2.9 min on 16 vCPUs (AMD EPYC).", "r²SCAN+U single point (55 atoms, 48 k-points, spin-polarised): 3.9 min on 16 vCPUs (AMD EPYC).", "Together these used 1.8 vCPU-hours."]}}